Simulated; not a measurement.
{"formula": "CsKTcO4", "space_group": "P2_1/m", "property": "magnetic ground state among collinear orders", "method": {"name": "r²SCAN", "program": "dft", "known_error": "On insulators without a U in our tests, it told rightly whether a magnet has a net moment or is an antiferromagnet in 124 of 135, missed measured ordered moments by 0.4 μB on average, and gave an order to 9 of 22 that really have none. Its competing phases and elements may have used any of our builds. Put on one zero, their energies agreed within 0.13 meV per atom in nine of ten, but about one magnetic run in fifty ended in another state."}, "notes": ["The moments are spins alone, and a site's is that within a sphere whose radius is about 0.4 of its atom's shortest bond. That holds only a third to three quarters of a 4d or 5d ion's spin.", "A label such as O1 counts that element's sites, in the structure's order."], "caution": "Some of these results are doubtful; see the notes after them.", "values": {"magnetic_order": "ferromagnetic", "kind_of_order_is_decided_in_this_method": false, "net_moment_μB_per_formula_unit": 1.0, "magnetisation_T": 0.074, "site_moments_μB": {"Tc": 0.41, "O1": 0.07, "O2": 0.07, "O3": 0.06}, "list_of_orders": [{"order": "parallel spins", "energy_meV_per_magnetic_atom": 0}, {"order": "spins opposed in none of the Tc–Tc pairs at 4.80 Å, none at 5.88 Å, all at 6.02 Å and none at 6.57 Å", "energy_meV_per_magnetic_atom": 0.1}, {"order": "spins opposed in none of the Tc–Tc pairs at 4.80 Å, all at 5.88 Å, all at 6.02 Å and all at 6.57 Å", "energy_meV_per_magnetic_atom": 0.2}, {"order": "spins opposed in none of the Tc–Tc pairs at 4.80 Å, all at 5.88 Å, none at 6.02 Å and all at 6.57 Å", "energy_meV_per_magnetic_atom": 0.2}, {"order": "spins opposed in all of the Tc–Tc pairs at 4.80 Å, none at 5.88 Å, none at 6.02 Å and all at 6.57 Å", "energy_meV_per_magnetic_atom": 1.8}]}, "structure": {"cell": {"a": 6.565, "b": 6.397, "c": 7.874, "beta": 108.42}, "sites": [["Cs", "2e", 0.2007, 0.25, 0.4367], ["K", "2e", 0.2989, 0.25, 0.9573], ["Tc", "2e", 0.7501, 0.25, 0.8227], ["O", "2e", 0.9235, 0.25, 0.0452], ["O", "2e", 0.9207, 0.25, 0.6872], ["O", "4f", 0.4273, 0.5337, 0.221]], "relaxed_in": "r²SCAN", "starting_structure": "a calculated one from the Alexandria database"}, "ground_state": {"method": "r²SCAN", "program": "dft", "energy_above_hull_meV_per_atom": 32}, "notes_on_the_results": {"notes": ["By their coarse meshes of k-points, the list's energies can be several meV off.", "The magnetic order is undecided, since the lowest states are too close to rank with confidence. One of them has opposed spins and no net moment, and the values are for another.", "This is the lowest state found from 11 collinear starts. The list's distances and energies, per Tc, are from rougher runs with fewer k-points, on the structure relaxed from parallel spins. With the full k-points, and relaxed only where that promised a gain, the best other state lies 0.1 meV per Tc higher. In the rougher runs, an opposed order at +0.6 meV per Tc has a gap in r²SCAN that is 0.14 eV wider than parallel spins'. The list leaves out further states, from +0.6 up.", "Without a U, the gap in r²SCAN of a compound with moments on an open d shell can be several times too narrow."]}}